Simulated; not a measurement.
{"what": "Modifying a surface, as before an etch: N replaced by 3 Br, on bare β-Si₃N₄(10-10)", "coverage": "2 exchanges in the cell, which is 1.5 per nm², or 1/3 for each (1×1) cell of the unreconstructed face", "series": "The coverage changes, through 1, 2, 3, 4 and 6 in the cell.", "method": "Plane-wave PAW DFT in our DFT code, with a smooth cutoff centred on 570 eV, a Γ-centred 2×2 mesh, a dipole correction, and Gaussian smearing of 0.02 eV, extrapolated to zero. Slabs and gases were relaxed in r²SCAN+rVV10. RPBE, rev-vdW-DF2 and HSE06 are single points on the r²SCAN+rVV10 structures and lattice, and of those only rev-vdW-DF2 has dispersion. The cell keeps the untreated lattice, so a modified layer can be strained. Energies have no zero-point, thermal or spin–orbit terms, and none is a barrier. Each slab's energy had a search for lower electronic states, spin-polarised ones included (a lighter one in HSE06). Each gas is the lowest of a few shapes, in each functional's own lowest spin, which needn't be the measured ground state.", "starting_surface": "H₁₂N₄₈Si₃₆, over 132.4 Å². The slab was cut from the bulk crystal, with six planes of Si. Its lowest layers are held at the bulk's places, and their cut bonds are capped with H. Its top was annealed with the learned potential PET-MAD-S 1.6, and r²SCAN+rVV10 then chose among several forms. This is the cleaved face, on which half of the threefold Si atoms have sunk towards a fourth N. It has states in the gap.", "search": "Basin hopping with short anneals, on the learned potentials PET-MAD-XS and PET-MAD-S (1.6), which have no spin, tried 6,817 structures, with the added atoms on the surface, in its bonds and beneath it. From the lowest, 200 more were tried on another learned potential. The lowest structures at a lower coverage (repeated at other sites), at a neighbouring coverage (after a further search) and with other added elements were also tried here, first on a learned potential. The structure shown was missed by this coverage's own search, and found by a further search from a neighbouring coverage's lowest. The surface's own atoms could move, but none was added or lost beyond the exchange, which fixes only the net composition. A structure didn't count if a molecule had come off, if two like added atoms had bonded, if one lay among the held atoms, or if it stood over 6 Å above the starting top. DFT calculated 20 of them and relaxed 12, with PET-MAD-S choosing the optimiser's steps. The lowest in this cell needn't be the real surface's form, nor one that it can reach.", "known_errors": "This surface's values haven't been checked against measurements. On elemental metals, r²SCAN+rVV10 overbound 14 measured adatoms by a mean 12% of their bonds (0.41 eV), and RPBE erred by 5%. Against nine measured enthalpies of reactions among main-group gases, the bare electronic energies were off by a mean 2% (0.16 eV) in r²SCAN+rVV10, 8% in RPBE, 5% in rev-vdW-DF2 and 2% in HSE06. Against four of tungsten's fluorides, which also lack spin–orbit coupling, r²SCAN+rVV10 overbound by a mean 7% (0.9 eV). Removal energies haven't been checked against measurements, and aren't etch rates. They can jump by several eV between coverages, with how well the hole heals. Of about 1,600 whose remaining atoms another calculation also reached, a fifth were over 10% lower with the rest in its lowest known form. RPBE's removal energies can be far below the others'. In one test each on Si, TiN and HfO₂, relaxing the slabs in RPBE at its own volume raised them by 1, 5 and 19% (up to 0.65 eV), which closed under a fifth of that difference. A second search, twice as hard and from another seed, ended over 0.05 eV a cell above or below the first in 3 of 78 plain overlayers, and in 33 of 76 rebuilt layers. Those 33 differed by a median 3% of the mean reaction energy (0.04 eV), and four by over 10%. On the same structures and one k-point, VASP differed from our DFT code by a mean 0.7% in both 173 reaction energies (0.01 eV) and 100 removal energies (0.03 eV). Lower structures can still have been missed. A rebuilt layer's shift of levels depends on the structure that its search ended in, which all the methods share. In 76 such layers a second search moved it by a mean 22% (0.24 eV) in r²SCAN+rVV10, and by up to 2 eV, with a change of sign. It moved 78 plain overlayers' shifts by a mean 4%, and seven of those by 0.05 to 0.5 eV.", "lowest_structure_in_r²SCAN+rVV10": "Back bonds broken in the cell, besides those of the atoms that were exchanged: 6. Added atoms that lie beneath a neighbour: 0. Atoms other than H, N, O, S and halogens that lie over 1.2 Å from the starting places that they best match: 2 Si (up to 2.7 Å). New bonds among the surface's own atoms: 5 Si–N.", "reaction_energies_eV (negative is downhill)": [{"reaction": "N(surface) + 3 HBr(g) → 3 Br(surface) + NH₃(g)", "mean_from_the_starting_surface": {"r²SCAN+rVV10": -5.51, "RPBE": -4.73, "rev-vdW-DF2": -5.24, "HSE06": -5.17}, "methods_on_its_sign": "they agree", "mean_from_1_to_2_in_the_cell": {"r²SCAN+rVV10": -3.92, "RPBE": -2.55, "rev-vdW-DF2": -3.43, "HSE06": -3.35}}, {"reaction": "N(surface) + 3/2 Br₂(g) → 3 Br(surface) + 1/2 N₂(g)", "mean_from_the_starting_surface": {"r²SCAN+rVV10": -6.09, "RPBE": -5.35, "rev-vdW-DF2": -5.72, "HSE06": -5.69}, "methods_on_its_sign": "they agree"}], "taking_off_an_atom": {"about": "The energy to take one atom of the surface into the gas, alone or with ligands from within 5 Å. PET-MAD-S ranked up to 12 unlike atoms that have enough within that reach, mostly with only their own and the nearest others, and DFT relaxed what the easiest of those left behind. That had no further search, so each value is an upper bound on its reaction's energy in this cell. A lone atom was taken from a modified site. Bonds and moves are net changes, since a like atom can drop into the hole. Only these products were tried.", "from_this_surface": [{"leaves_as": "SiBr₄(g)", "its_unpaired_electrons_in_r²SCAN+rVV10": 0, "energy_eV": {"r²SCAN+rVV10": 9.12, "RPBE": 6.94, "rev-vdW-DF2": 8.69, "HSE06": 8.55}, "methods_on_the_sign": "they agree", "bonds_cut": {"Si–N": 3, "Si–Br": 3}, "its_ligands": "It had 1 of its 4 ligands, and took 3 from other atoms.", "atoms_tried": 3, "largest_move_of_the_rest_Å": 0.53}]}, "the_modified_layer": {"about": "All in r²SCAN+rVV10, as means over each group. For the surface's own atoms, two numbers are the values before and after the modification. Bonds are judged by distance. A back bond joins two of the starting surface's atoms, other than H and terminal groups, and counts as broken once it's 25% longer or another atom has gone into it. ICOHP (more negative for a stronger covalent bond, and not a bond energy) and the bond order ICOBI come from our DFT code's own, still provisional projection, and compare only between bonds of the same elements. Bader's charges are left out where their basins are in doubt. Löwdin's depend on the projection, and show only trends.", "added_atoms": [{"atoms": "6 Br, bonded to 1 Si", "height_over_those_Å": 2.11, "Bader_charge_e": -0.71, "Löwdin_charge_e": -0.14, "Br–Si": {"length_Å": 2.19, "ICOHP_eV": -7.27, "ICOBI": 0.95}}], "lowest_and_highest_added_atom_over_the_starting_top_Å": [0.77, 3.01], "mean_distance_to_the_nearest_like_added_atom_Å": {"Br": 3.85}, "the_surface's_atoms": [{"atoms": "6 Si, bonded to 1 Br of the added atoms", "rise_Å": 0.65, "Bader_charge_e": [3.12, 3.1], "change_of_Löwdin_charge_e": -0.16, "back_bonds_an_atom": {"before": 3.5, "kept": 2.5, "broken": 0.8, "lost_in_the_exchange": 0.2, "new": {"N": 0.5}}, "kept_back_bonds": {"to": "N", "length_Å": [1.688, 1.734], "ICOHP_eV": [-8.9, -7.76], "ICOBI": [0.918, 0.782]}}], "broken_back_bonds_in_the_cell": 6}, "levels_eV": {"about": "The edges are the highest filled and lowest empty levels on the mesh, from the vacuum over the top face. The whole slab's are often states of its untreated back, so the upper half's take only levels with a third or more of their weight above about the starting slab's middle, and can jump by 1 eV or more as a level crosses that share. They are a thin slab's, which may be surface states, and aren't the bulk's ionisation energy or electron affinity.", "edges": {"r²SCAN+rVV10": {"before": {"whole_slab": [-5.14, -3.24], "upper_half": [-5.14, -3.24]}, "after": {"whole_slab": [-6.14, -3.01], "upper_half": [-6.14, -3.01]}}, "HSE06": {"before": {"whole_slab": [-5.7, -2.94], "upper_half": [-5.7, -2.94]}, "after": {"whole_slab": [-6.73, -2.71], "upper_half": [-6.73, -2.71]}}}, "rise_of_the_vacuum_level_over_the_held_atoms'_potential": {"r²SCAN+rVV10": -0.09, "RPBE": -0.07, "rev-vdW-DF2": -0.16, "HSE06": -0.09}}, "other_structures": {"others_that_r²SCAN+rVV10_relaxed_to_within_0.01_to_0.2_eV_a_cell": 1, "some_with_other_sites_or_bonds (which needn't be the next lowest)": [{"r²SCAN+rVV10_energy_above_this_one_eV_a_cell": 0.28, "added_atoms": "4 Br bonded to 1 Si; 2 Br bonded to 2 Si. Broken bonds of the surface's own: 3."}]}, "structure": {"about": "Relaxed in r²SCAN+rVV10, in Cartesian Å, and without its 36 deepest atoms.", "cell": [[11.558, 0.0, 0.0], [-1.572, 11.451, 0.0], [0.0, 0.0, 26.0]], "added": ["Br 2.77 1.76 11.39", "Br -0.42 9.56 11.09", "Br 3.29 7.52 11.02", "Br 5.87 4.90 11.00", "Br 10.19 1.72 10.87", "Br -0.47 5.06 9.15"], "others": ["Si 2.64 1.48 9.25", "Si -0.28 9.84 8.90", "Si 3.41 7.12 8.88", "Si 5.59 5.15 8.83", "Si 9.84 1.50 8.72", "N 0.61 11.28 8.66", "N 5.07 6.76 8.42", "N 1.83 2.85 8.41", "N 8.87 7.14 8.37", "N 4.62 10.60 8.36", "N 2.32 5.92 8.28", "N 4.03 1.32 8.27", "N 8.84 0.20 8.26", "N 4.44 4.02 8.25", "N 6.64 2.04 8.19", "N 9.71 9.81 8.14", "Si 7.68 3.30 8.12", "N 0.08 8.26 8.12", "N 7.12 4.85 8.10", "N 9.28 2.98 8.05", "N 2.74 8.33 7.90", "Si 2.75 4.30 7.78", "Si 7.18 0.31 7.77", "N 11.15 0.99 7.76", "Si 5.04 2.49 7.69", "Si 9.93 8.16 7.66", "Si 1.35 7.27 7.51", "Si 8.65 10.93 7.46", "Si 3.68 9.70 7.36", "Si 8.18 6.08 7.36", "Si 10.35 4.13 7.29", "Si 3.15 0.24 7.26", "Si 0.84 2.03 7.22", "Si 5.69 7.58 7.09", "N 9.28 5.11 6.37", "N 2.59 10.67 6.36", "N -0.03 3.29 6.36", "N 7.00 6.91 6.34", "N 4.87 8.81 6.34", "N 2.03 1.16 6.30", "N 0.79 6.47 6.00", "N 2.83 4.36 6.00", "N 7.98 10.24 5.97", "N 7.22 0.55 5.96", "N 5.06 2.50 5.95", "N 9.99 8.16 5.90", "Si 6.14 1.52 5.00", "Si 6.75 11.06 5.00", "Si 3.95 3.42 5.00", "Si 8.94 9.15 5.00", "Si -0.43 7.24 5.00", "Si 1.76 5.33 5.00", "Si 2.61 10.73 4.63", "Si 4.80 8.82 4.63", "Si 2.00 1.19 4.63", "Si 6.99 6.91 4.63", "Si 9.18 5.00 4.63", "Si -0.19 3.10 4.63"]}, "run_times": ["r²SCAN+rVV10 relaxation of the starting surface in our DFT code, with other functionals' single points (96 atoms): 328 s on 16 vCPUs (AMD EPYC).", "r²SCAN+rVV10 relaxations of a gas in our DFT code, with other functionals' single points, 5 runs (2 to 5 atoms): 56 to 321 s each on 8 vCPUs (AMD EPYC, Intel Xeon).", "relaxations with the treatment undone, on the learned potential PET-MAD-S (1.6): 105 s on 16 vCPUs (AMD EPYC 9755).", "HSE06 single points in our DFT code, from r²SCAN+rVV10's states (96 atoms): 635 s on 32 vCPUs (Intel Xeon).", "basin hopping on the learned potentials PET-MAD-XS and PET-MAD-S (1.6), 4 runs (100 atoms): 843 to 1,239 s each on 16 vCPUs (AMD EPYC, Intel Xeon).", "random changes to structures, with no calculation: 8 s on 4 vCPUs (Intel Xeon).", "relaxations with a learned potential, and not DFT, 2 runs (100 atoms): 3 to 9 s each on one shared H100.", "r²SCAN+rVV10 relaxations of a coverage's candidates in our DFT code, with other functionals' single points, 2 runs (100 atoms): 544 to 2,072 s each on 16 vCPUs (AMD EPYC, AMD EPYC 9755).", "r²SCAN+rVV10 relaxations of the surfaces that products leave behind, in our DFT code, with other functionals' single points (95 atoms): 1,511 s on 16 vCPUs (Intel Xeon 6975P-C).", "HSE06 single points in our DFT code, from r²SCAN+rVV10's states (100 atoms): 53 s on one H100."]}